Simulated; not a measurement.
{"material": "amorphous SiO₂/largely crystalline HfO₂ with an oxide layer of 75% Sn and 25% La", "family": "dipole layers between amorphous silica and largely crystalline hafnia", "design": {"dopant": "Sn", "codopant": "La", "share": 25}, "added_cations_1e14_per_cm2": {"La": 1.81, "Sn": 5.44}, "method": "Learned potentials made this structure. NEP89 quenched the two films, and PET-MAD relaxed them, and then, with every mass set to 25 u, melted the middle of the stack at 5000 K, held it at 3200 K for 4.5 ps, cooled it to 1400 K in 9 ps and then to 100 K, and relaxed it. r²SCAN at 500 eV (PAW, Γ point, dipole correction) then relaxed it for up to 12 steps, towards 0.12 eV/Å. Atoms tagged 0 stayed where the potentials put them, and those tagged 2 moved as one body. The undoped stacks' and crystalline oxides' values were calculated beforehand in the DFT code, with the same PAW files. A threshold shift is the vacuum step of a blank, which is the same stack with a layer of HfO₂, less this stack's.", "check_against_measurements": "This method missed its check: for six elements, differences between mean shifts were 0.32 V off, where 0.25 was allowed and predicting no change gives 0.44. That supports a large change's direction, and not its size. The other quantities are unchecked. No measured shift was compared for Sn.", "limits": "There is no silicon channel, gate metal or fixed charge, and the layer was put at the interface by hand. The potentials have no explicit long-range electrostatics. PET-MAD's energies favour large dipoles more than r²SCAN's do, so it probably exaggerates differences between layers. The slab's free faces can set its gap. The melt's height is fixed by an assumed volume for each oxide, which the added thickness mostly repeats.", "note": "This is one small glass. Its step scatters from glass to glass by 0.6 to 1.2 V, depending on the layer, so only the mean of many is a prediction. A state's shares are as the DFT code divides it among the atoms, and another division would give other shares.", "zero_of_the_shifts": "The blank only adds HfO₂ to HfO₂, which should shift nothing, yet its vacuum step lies 0.26 ± 0.05 V from that of the stack with no layer, for an unknown cause. So the zero of these shifts is unsure by about that much, and those from the blank were mostly more negative than the measured ones. This layer's mean shift is negative from the blank and positive from the stack with no layer, so the calculation doesn't show which way it moves a threshold.", "threshold_shift_of_all_cells_V": {"mean": -0.218, "standard_error": 0.074, "cells": 124, "mean_from_the_stack_with_no_layer": 0.048}, "r2SCAN": {"vacuum_step_hafnia_less_silica_eV": -1.242, "slab_gap_eV": 3.092, "highest_filled_state_shares": {"Si": 0.0, "O": 0.95, "Hf": 0.05, "La": 0.0, "Sn": 0.0}, "lowest_empty_state_shares": {"Si": 0.05, "O": 0.6, "Hf": 0.06, "La": 0.01, "Sn": 0.29}, "threshold_shift_V": -0.363, "largest_force_left_eV_per_angstrom": 0.113, "dopants": {"La": {"effective_coordination_number": 6.52, "oxygen_bond_angstrom": 2.483, "share_of_its_oxygens_on_Si": 0.13, "share_of_its_oxygens_on_Hf": 0.8}, "Sn": {"effective_coordination_number": 4.55, "oxygen_bond_angstrom": 1.991, "share_of_its_oxygens_on_Si": 0.46, "share_of_its_oxygens_on_Hf": 0.54}}, "Si_O_Si_bridges": 41, "oxygens_on_one_Si": 14, "O_O_bonds": 0}, "structure_from_the_learned_potentials": {"cell_angstrom": [10.5, 10.5, 30.0], "elements": "Si Si O O Si O O Si O Si Si Si O O O O Si Si O O O O Si O O O O O Si O Si O O O O O Si O Si O Si O O O O O O O O O Si O Si Si Si Si O Si O O O O O Si Si O O O O O O Si O Hf O Hf O O O O O O O O O Hf O Hf Hf O O O O O O Hf Hf O Hf Hf O O O O O O Hf Hf O Hf Hf Hf O O Hf O Hf O O Hf O Hf O O Hf Hf O Hf O O O O O O Hf O O O O Hf O Hf O O O La O Sn O O Sn La O O O Sn Sn Sn O O O Sn O O O O O", "tags": "01100001000110100010110101011010010101101011100000010111000111101101010122212111112121121221121211112112222111212221222222221211222111221122111111111111111111111111111", "positions_angstrom": [[4.136, 7.156, 6.597], [7.858, 0.611, 10.201], [6.326, 0.832, 9.601], [8.192, 3.64, 8.915], [0.783, 10.255, 6.249], [3.46, 0.611, 9.281], [5.888, 6.121, 8.815], [4.495, 6.907, 12.293], [10.328, 5.417, 8.193], [1.398, 2.364, 6.742], [1.23, 7.497, 6.168], [0.542, 0.189, 12.194], [7.994, 9.629, 10.832], [1.045, 3.868, 6.318], [0.673, 5.356, 12.472], [9.166, 0.664, 9.114], [3.33, 0.616, 7.673], [4.938, 7.411, 9.212], [5.417, 5.564, 12.263], [4.761, 0.127, 7.134], [10.164, 0.998, 13.317], [8.276, 4.574, 11.4], [5.347, 4.935, 7.793], [7.108, 2.285, 18.764], [4.253, 4.158, 8.702], [4.875, 0.287, 11.669], [7.31, 9.97, 7.35], [1.324, 6.452, 10.157], [9.142, 8.478, 11.075], [4.71, 5.647, 6.478], [8.687, 3.373, 10.429], [0.608, 2.029, 8.123], [0.932, 1.259, 5.613], [0.786, 0.978, 10.79], [3.703, 7.352, 8.155], [2.221, 2.899, 9.706], [5.804, 9.42, 7.418], [4.62, 2.59, 10.638], [7.716, 3.92, 15.622], [8.168, 1.87, 6.968], [0.8, 2.21, 9.741], [9.794, 10.191, 6.845], [8.115, 1.964, 11.062], [8.321, 5.012, 16.637], [3.064, 4.742, 11.119], [0.265, 6.257, 5.724], [1.03, 7.616, 7.797], [5.348, 8.243, 6.35], [2.071, 10.156, 7.267], [5.714, 8.797, 8.922], [7.937, 3.423, 7.341], [10.292, 3.303, 10.356], [8.584, 0.428, 7.592], [5.383, 0.79, 13.138], [3.56, 3.648, 10.044], [1.91, 5.821, 11.516], [6.418, 3.913, 7.165], [10.377, 4.962, 6.631], [2.784, 7.264, 5.74], [4.529, 7.456, 10.763], [10.382, 9.26, 11.774], [7.627, 4.636, 14.067], [2.03, 0.249, 20.432], [0.256, 6.779, 8.962], [4.801, 1.024, 10.232], [8.541, 7.382, 12.095], [2.973, 2.084, 7.044], [9.607, 7.699, 9.688], [0.846, 8.879, 5.398], [5.624, 2.373, 13.239], [8.918, 4.305, 6.387], [2.642, 0.03, 14.295], [3.523, 0.344, 24.538], [10.143, 7.342, 23.075], [6.009, 2.092, 22.775], [8.557, 5.745, 20.518], [6.007, 5.591, 22.782], [9.969, 7.342, 20.928], [0.463, 1.071, 16.843], [9.902, 3.865, 20.981], [5.041, 7.887, 13.443], [4.438, 2.282, 18.9], [0.758, 9.09, 22.783], [5.306, 9.135, 16.397], [0.755, 5.592, 22.788], [3.346, 8.813, 17.013], [1.804, 2.174, 18.816], [2.23, 2.093, 24.167], [9.052, 6.793, 16.218], [8.771, 3.841, 24.544], [8.732, 2.097, 22.579], [2.054, 1.48, 14.852], [2.094, 7.383, 20.534], [3.485, 2.099, 22.583], [9.869, 2.148, 19.046], [10.142, 3.842, 23.072], [8.438, 2.029, 20.376], [4.542, 7.272, 20.989], [4.328, 5.035, 16.687], [0.498, 0.336, 19.092], [6.008, 9.091, 22.78], [0.478, 3.77, 15.119], [2.132, 3.818, 20.76], [3.483, 9.09, 22.586], [3.521, 3.841, 24.541], [8.729, 5.591, 22.587], [2.229, 5.59, 24.172], [3.201, 1.992, 20.479], [9.808, 9.096, 18.911], [8.546, 9.024, 20.485], [2.229, 9.09, 24.17], [0.665, 7.288, 19.042], [8.772, 0.344, 24.534], [8.77, 7.342, 24.545], [7.478, 9.09, 24.168], [7.522, 7.367, 20.043], [10.146, 0.342, 23.066], [6.33, 3.84, 24.593], [3.48, 5.591, 22.585], [7.48, 2.093, 24.163], [3.52, 7.341, 24.54], [4.896, 0.342, 23.069], [6.332, 0.344, 24.593], [1.08, 3.84, 24.599], [3.348, 5.674, 20.448], [7.478, 5.59, 24.17], [2.398, 9.277, 15.268], [0.658, 3.899, 19.419], [1.083, 0.343, 24.593], [1.08, 7.344, 24.603], [6.33, 7.342, 24.596], [7.423, 4.051, 20.545], [4.55, 0.35, 20.885], [4.84, 5.216, 18.686], [4.892, 3.841, 23.068], [8.732, 9.088, 22.585], [4.616, 3.875, 20.99], [9.817, 5.564, 18.983], [0.758, 2.094, 22.78], [4.893, 7.34, 23.069], [4.435, 8.899, 18.816], [3.334, 9.022, 20.442], [1.993, 10.337, 12.829], [3.415, 6.767, 16.596], [2.839, 6.729, 12.553], [1.613, 5.646, 14.957], [3.572, 0.42, 17.209], [5.584, 4.247, 13.692], [6.694, 10.456, 13.63], [8.403, 2.47, 15.535], [2.375, 1.891, 16.857], [5.72, 0.293, 18.429], [4.005, 4.964, 14.627], [7.445, 0.157, 20.156], [2.836, 3.812, 16.767], [5.833, 3.65, 19.419], [6.181, 8.881, 14.69], [9.126, 5.637, 12.783], [1.837, 9.006, 18.486], [9.824, 6.345, 14.497], [4.242, 0.279, 14.175], [10.324, 1.927, 15.079], [0.34, 7.083, 16.955], [9.888, 0.355, 20.885], [7.755, 8.06, 15.506], [1.875, 5.538, 18.921], [6.067, 3.937, 15.889]]}, "structure_after_r2SCAN": {"cell_angstrom": [10.5, 10.5, 30.0], "elements": "Si Si O O Si O O Si O Si Si Si O O O O Si Si O O O O Si O O O O O Si O Si O O O O O Si O Si O Si O O O O O O O O O Si O Si Si Si Si O Si O O O O O Si Si O O O O O O Si O Hf O Hf O O O O O O O O O Hf O Hf Hf O O O O O O Hf Hf O Hf Hf O O O O O O Hf Hf O Hf Hf Hf O O Hf O Hf O O Hf O Hf O O Hf Hf O Hf O O O O O O Hf O O O O Hf O Hf O O O La O Sn O O Sn La O O O Sn Sn Sn O O O Sn O O O O O", "tags": "01100001000110100010110101011010010101101011100000010111000111101101010122212111112121121221121211112112222111212221222222221211222111221122111111111111111111111111111", "positions_angstrom": [[4.136, 7.156, 6.597], [7.857, 0.601, 10.189], [6.338, 0.842, 9.561], [8.192, 3.64, 8.915], [0.783, 10.255, 6.249], [3.46, 0.611, 9.281], [5.888, 6.121, 8.815], [4.533, 6.795, 12.25], [10.328, 5.417, 8.193], [1.398, 2.364, 6.742], [1.23, 7.497, 6.168], [0.586, 0.083, 12.102], [7.991, 9.612, 10.806], [1.045, 3.868, 6.318], [0.672, 5.365, 12.429], [9.166, 0.664, 9.114], [3.33, 0.616, 7.673], [4.938, 7.411, 9.212], [5.427, 5.432, 12.118], [4.761, 0.127, 7.134], [10.202, 0.875, 13.224], [8.304, 4.572, 11.358], [5.347, 4.935, 7.793], [7.16, 2.149, 18.57], [4.253, 4.158, 8.702], [4.924, 0.212, 11.602], [7.31, 9.97, 7.35], [1.339, 6.487, 10.144], [9.114, 8.437, 11.047], [4.71, 5.647, 6.478], [8.695, 3.346, 10.417], [0.608, 2.029, 8.123], [0.932, 1.259, 5.613], [0.814, 0.9, 10.718], [3.703, 7.352, 8.155], [2.228, 2.872, 9.709], [5.804, 9.42, 7.418], [4.622, 2.57, 10.644], [7.741, 3.815, 15.515], [8.168, 1.87, 6.968], [0.813, 2.174, 9.736], [9.794, 10.191, 6.845], [8.1, 1.95, 11.058], [8.313, 4.898, 16.554], [3.044, 4.725, 11.088], [0.265, 6.257, 5.724], [1.03, 7.616, 7.797], [5.348, 8.243, 6.35], [2.071, 10.156, 7.267], [5.714, 8.797, 8.922], [7.937, 3.423, 7.341], [10.297, 3.242, 10.373], [8.584, 0.428, 7.592], [5.439, 0.664, 13.081], [3.565, 3.626, 10.036], [1.916, 5.82, 11.486], [6.418, 3.913, 7.165], [10.377, 4.962, 6.631], [2.784, 7.264, 5.74], [4.54, 7.436, 10.758], [10.403, 9.171, 11.69], [7.644, 4.552, 13.973], [2.059, 0.13, 20.215], [0.256, 6.779, 8.962], [4.818, 1.01, 10.208], [8.514, 7.371, 12.103], [2.973, 2.084, 7.044], [9.559, 7.642, 9.666], [0.846, 8.879, 5.398], [5.702, 2.24, 13.198], [8.918, 4.305, 6.387], [2.683, -0.102, 14.165], [3.539, 0.204, 24.326], [10.159, 7.202, 22.863], [6.025, 1.953, 22.563], [8.596, 5.61, 20.303], [6.023, 5.452, 22.57], [9.996, 7.208, 20.724], [0.509, 0.917, 16.681], [9.926, 3.751, 20.758], [5.152, 7.695, 13.428], [4.48, 2.16, 18.686], [0.774, 8.95, 22.571], [5.362, 9.036, 16.256], [0.771, 5.453, 22.576], [3.401, 8.675, 16.842], [1.845, 2.054, 18.617], [2.246, 1.953, 23.955], [9.113, 6.673, 16.241], [8.788, 3.701, 24.332], [8.748, 1.958, 22.367], [2.102, 1.353, 14.709], [2.127, 7.24, 20.374], [3.501, 1.96, 22.371], [9.911, 2.013, 18.851], [10.159, 3.702, 22.86], [8.481, 1.894, 20.169], [4.577, 7.132, 20.775], [4.376, 4.898, 16.525], [0.536, 0.19, 18.879], [6.024, 8.951, 22.568], [0.515, 3.652, 15.012], [2.159, 3.671, 20.562], [3.5, 8.95, 22.374], [3.537, 3.702, 24.329], [8.746, 5.451, 22.375], [2.245, 5.451, 23.96], [3.238, 1.857, 20.271], [9.844, 8.941, 18.677], [8.588, 8.88, 20.271], [2.245, 8.951, 23.958], [0.737, 7.152, 18.886], [8.788, 0.205, 24.322], [8.786, 7.202, 24.333], [7.494, 8.951, 23.956], [7.574, 7.228, 19.802], [10.162, 0.203, 22.854], [6.346, 3.701, 24.381], [3.496, 5.451, 22.373], [7.496, 1.953, 23.952], [3.536, 7.201, 24.328], [4.912, 0.203, 22.857], [6.349, 0.204, 24.381], [1.096, 3.701, 24.387], [3.403, 5.539, 20.25], [7.494, 5.451, 23.958], [2.414, 9.138, 15.121], [0.706, 3.768, 19.218], [1.099, 0.203, 24.381], [1.096, 7.204, 24.391], [6.346, 7.203, 24.384], [7.454, 3.925, 20.329], [4.576, 0.215, 20.662], [4.904, 5.096, 18.501], [4.908, 3.702, 22.856], [8.748, 8.948, 22.373], [4.653, 3.728, 20.777], [9.856, 5.459, 18.751], [0.774, 1.954, 22.568], [4.909, 7.2, 22.857], [4.478, 8.741, 18.637], [3.354, 8.89, 20.24], [2.046, 10.217, 12.695], [3.486, 6.64, 16.415], [2.874, 6.686, 12.53], [1.643, 5.58, 14.874], [3.594, 0.275, 17.058], [5.634, 4.129, 13.552], [6.753, 10.325, 13.551], [8.456, 2.382, 15.403], [2.432, 1.764, 16.69], [5.762, 0.14, 18.272], [4.06, 4.845, 14.468], [7.485, 0.017, 19.969], [2.885, 3.683, 16.589], [5.874, 3.511, 19.209], [6.303, 8.741, 14.606], [9.129, 5.62, 12.752], [1.897, 8.858, 18.332], [9.811, 6.231, 14.491], [4.283, 0.141, 14.082], [10.361, 1.826, 14.956], [0.48, 6.938, 16.784], [9.923, 0.199, 20.664], [7.848, 7.96, 15.494], [1.934, 5.407, 18.737], [6.097, 3.796, 15.774]]}, "run_times": ["melt and quench of 2 cells with the learned potential PET-MAD, 64 runs (167 atoms): 2,199 to 6,487 s each on 4 vCPUs (AMD EPYC, Intel Xeon).", "r²SCAN relaxation, 127 runs (167 atoms): 126 to 1,233 s each on 16 vCPUs (AMD EPYC, Intel Xeon).", "HSE06 single point, 4 runs (167 atoms): 661 to 1,401 s each on 16 vCPUs (AMD EPYC, Intel Xeon)."]}